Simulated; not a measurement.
{"formula": "Ba2NiSb2", "space_group": "Ibam", "property": "orbital make-up of the electronic states", "method": {"name": "r²SCAN+rVV10, with Löwdin's projections of the states", "program": "our DFT code", "known_error": "In our tests on 61 crystals, our DFT code and VASP agreed within 0.05 eV on a centre and 1 point on a share nine times in ten, but another choice of orbitals often changes a share by 10 to 60% of itself, and typically moves a centre by 0.1 eV, or by 0.3 for an early metal's d and 0.7 for a metal's p."}, "notes": ["Our DFT code projects the states on free atoms' orbitals, made orthogonal by Löwdin's method, and our own script averages over energy, so counts and shares are approximate.", "A shell's centre is the mean energy of the middle 80% of its filled states, over all its element's atoms, and its marks are the means around their 10% and 90% points. Its count includes its share of the bonds, so a formally empty shell has one too.", "Energies are from the Fermi level, and states are counted down to −12 eV, or −17 for Ba 5p, Sb 5s and Sb 5p. A shell may have gaps between its marks, so its centre is a mean and needn't be a level. Weight in a distant band can pull a mark far out, and the centre too.", "Densities of states are of both spins, and are converged to about 5%, except beside narrow peaks and in dips. Those at the Fermi level are averaged over about 0.1 eV, so beside a steep edge they take in its tail.", "The rest of the states lies in shells that aren't named, such as most elements' outer s, or in no orbital, as between the atoms. Most metals' empty p shells aren't projected on, so their neighbours' counts and shares take in part of that weight.", "The empty d shell of Ba is projected on for the shares, and not for the counts.", "The d shell of Ba is wide enough to take in part of the neighbours' states, so its weight at the Fermi level can be too high.", "These states are calculated without spin–orbit coupling, which would split Ba 5p and Sb 5p."], "caution": "The crystal's structure or ground state is in some doubt; see the notes after the results.", "values": {"filled_shells": {"Ba 5p": {"electrons_per_atom": 6.0, "centre_eV": -13.72, "lower_mark_eV": -13.9, "upper_mark_eV": -13.4}, "Ni 3d": {"electrons_per_atom": 8.9, "centre_eV": -1.55, "lower_mark_eV": -2.6, "upper_mark_eV": -0.4}, "Sb 5s": {"electrons_per_atom": 1.8, "centre_eV": -8.9, "lower_mark_eV": -9.7, "upper_mark_eV": -7.5}, "Sb 5p": {"electrons_per_atom": 4.5, "centre_eV": -2.07, "lower_mark_eV": -3.7, "upper_mark_eV": -0.4}}, "states_at_the_fermi_level_per_eV_per_atom": 0.85, "mean_states_per_eV_per_atom_in_ranges_from_the_fermi_level": {"−1.5 to 0 eV": 1.02, "−0.3 to 0 eV": 0.76, "0 to 0.3 eV": 0.67, "0 to 1.5 eV": 0.4}, "shares_at_the_fermi_level_percent": {"Ni 3d": 35, "Sb 5p": 33, "Ba 5d": 23, "Sb 5s": 2, "the rest": 7}, "states_at_the_fermi_level_per_eV_per_atom_of_its_element": {"Ba 5d": 0.48, "Ni 3d": 1.49, "Sb 5s": 0.041, "Sb 5p": 0.71}}, "structure": {"cell": {"a": 7.113, "b": 14.068, "c": 6.698}, "sites": [["Ba", "8j", 0.1921, 0.3606, 0], ["Ni", "4a", 0, 0, 0.25], ["Sb", "8j", 0.1851, 0.1014, 0]], "relaxed_in": "r²SCAN+rVV10", "starting_structure": "a calculated one from the Open Quantum Materials Database"}, "ground_state": {"method": "r²SCAN+rVV10", "program": "our DFT code", "energy_above_hull_meV_per_atom": 121, "magnetic_order": "antiferromagnetic", "kind_of_order_is_decided_in_this_method": false}, "notes_on_the_results": {"notes": ["Within 1.5 eV of the Fermi level the density of states, per eV and atom and averaged over about 0.1 eV, is highest (1.74) at −0.55 eV. It stays above half of that from −0.93 to −0.33 eV. Unaveraged, it is under 0.002, as in a gap or a very light band, from about −1.23 to −1.03 eV.", "The remaining notes are on the crystal's structure and ground state.", "The magnetic order is undecided, since the lowest states are too close to rank with confidence. DFT often gives a metal weak moments that the real one lacks, so this one's may not be real."]}, "run_times": {"this_property": ["Our DFT code, r²SCAN+rVV10 single point with density of states, 2 runs (20 atoms, 6×6×6 k-mesh, 11×11×11 k-mesh for the density of states, spin-polarised): 18 to 19 min each on 16 vCPUs (Intel Xeon).", "Of these, the runs added for the analysis of the shells (methods run: r²SCAN+rVV10) used 4.8 vCPU-hours.", "Of these, the runs added for the analysis of the Fermi level (methods run: r²SCAN+rVV10) used 5.0 vCPU-hours.", "A calculation may also rest on runs that weren't added for it."]}}